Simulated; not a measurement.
{"formula": "ZnGaF5", "space_group": "Immm", "property": "band gap under pressure", "method": {"name": "r²SCAN, from cells of slightly less and more volume with the shape and atoms relaxed, at 0 K", "program": "dft", "known_error": "In our tests of r²SCAN on nine mostly stiff crystals without moments, the gap's dE/d ln V was on average 1.0 eV from the measured one and its dE/dP 7 meV per GPa, though a soft crystal's error per GPa can be many times that."}, "notes": ["The remaining notes are on the crystal's structure and ground state.", "The gap of a halide in r²SCAN is typically 25 to 35% too narrow, by our tests."], "caution": "Some of these results are doubtful; see the notes after them.", "structure": {"cell": {"a": 3.691, "b": 6.256, "c": 7.526}, "sites": [["Zn", "2a", 0, 0, 0], ["Ga", "2c", 0.5, 0.5, 0], ["F", "2d", 0.5, 0, 0.5], ["F", "4h", 0, 0.3013, 0.5], ["F", "4i", 0, 0, 0.2497]], "relaxed_in": "r²SCAN", "starting_structure": "a calculated one from the Alexandria database"}, "values": {"gap_slope_with_pressure_meV_per_GPa": 27.9, "gap_slope_with_log_volume_eV": -2.97, "least_direct_gap_slope_with_log_volume_eV": -3.59, "hydrostatic_bulk_modulus_GPa": 106}, "ground_state": {"method": "r²SCAN", "program": "dft", "energy_above_hull_meV_per_atom": 60, "band_gap_eV": 4.86, "magnetic_order": "none"}, "notes_on_the_results": {"notes": ["With 2% less and more volume (steps of 0.02 in ln V), and the shape and atoms relaxed, the pressure changes by +2.24 and −2.01 GPa, which is a bulk modulus of 106 GPa. Each 1% of volume changes a by 0.27%, b by 0.51% and c by 0.22%.", "The r²SCAN gap changes by +59 meV when squeezed and by −60 meV when stretched, so dE/d ln V is −2.97 eV and dE/dP is 27.9 meV per GPa.", "The least direct gap changes by +72 meV when squeezed and by −72 meV when stretched, so its dE/d ln V is −3.59 eV and its dE/dP is 33.8 meV per GPa.", "Its elastic constants didn't settle whether the structure is mechanically stable, and these results are for it with its symmetry kept."]}, "run_times": {"this_property": ["r²SCAN relaxation in a fixed cell, 6 runs (7 atoms, 500 k-points): from 4 s (1 step) to 8 s (4 steps) on 16 vCPUs (AMD EPYC), summing to 31 s.", "r²SCAN single point with band energies, 3 runs (7 atoms, 96 k-points, bands at 52 k-points): 9 to 10 s each on 4 vCPUs, summing to 29 s.", "Together these used 10 vCPU-minutes."]}}